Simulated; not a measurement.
{"formula": "Na3DyCl6", "space_group": "P2_1/c", "property": "point defect", "of": {"defect": "Mg on Dy's site"}, "method": {"name": "r²SCAN+rVV10 supercell at one k-point, searched from several starting structures in PBEsol, corrected for its size, and set against HSE06's band edges", "program": "VASP 6.6.1, with our DFT code for the band edges and the permittivity, and pydefect 0.10.1 for the correction", "known_error": "Twenty-four acceptors' levels were 0.26 eV from measured ones on average, and mostly too deep, and localised holes were up to 0.8 eV too deep; formation energies were 0.5 eV off for Schottky and Frenkel pairs, nearly all in halides, and a like calculation of neutral oxygen vacancies was 0.8 eV off."}, "notes": ["Charges from +1 to −1 were calculated, in a supercell of 60 atoms whose images lie 9.9 Å apart. There, at one mean-value k-point, away from Γ, VASP relaxed twelve defect structures with PBEsol, and then, with r²SCAN+rVV10, the best at each charge that the defect held. A relaxation stops, often at its first step in the second functional, once it is predicted to gain under 4 meV more in the first or 8 meV in the second, and that gain is counted. One that runs out of steps may have up to 50 meV left. The size correction (after Kumagai and Oba) uses a static permittivity taken as 7 to 40 by axis. In our DFT code's perturbation theory with r²SCAN a polar vibration is too near zero in frequency to fix the permittivity, and that vibration is taken as real and very soft.", "The remaining notes are on the crystal's structure and ground state.", "Dy is calculated as trivalent, with its 4f electrons held in the core, so their moment and levels are left out. Its PAW file is pslibrary's, regenerated with an added f projector that was set by agreement with VASP.", "The gap in r²SCAN+rVV10 is usually too narrow, but the 4f levels that are left out, above all Pr's and Tb's, can really lie inside a wide gap, and make the real one narrower still."], "caution": "Some of these results are doubtful; see the notes after them.", "structure": {"cell": {"a": 6.7, "b": 7.226, "c": 11.932, "beta": 122.89}, "sites": [["Na", "2a", 0, 0, 0], ["Na", "4e", 0.2077, 0.0882, 0.7418], ["Dy", "2d", 0.5, 0, 0.5], ["Cl", "4e", 0.1114, 0.1802, 0.4313], ["Cl", "4e", 0.2518, 0.6917, 0.4205], ["Cl", "4e", 0.4052, 0.0625, 0.2576]], "relaxed_in": "r²SCAN+rVV10", "starting_structure": "a measured one from the Crystallography Open Database"}, "values": {"host_band_gap_eV": 6.77, "stable_charges": [1, 0, -1], "transition_levels": [{"charges": "+1/0", "above_valence_band_eV": null, "below_conduction_band_eV": null}, {"charges": "0/-1", "above_valence_band_eV": 1.96, "below_conduction_band_eV": 4.8, "kind": "hole localised at the defect"}], "formation_energy_with_fermi_level_at_valence_band_top_eV": {"+1": 1.08, "0": 1.24, "-1": 3.2}, "formation_energy_with_fermi_level_in_mid_gap_eV": -0.18, "growth_for_these_energies": {"favours_the_defect": "most", "chemical_potentials_from_elements_at_0_K_eV": {"Mg": -4.31, "Dy": -7.27}, "in_equilibrium_with": ["the phases into which the crystal would decompose, in its place", "Cl₂ gas at 1000 K and 1 bar", "solid DyCl₃ from the Materials Project", "solid NaCl from the Materials Project", "solid Na₆MgCl₈ from the Materials Project"]}, "unpaired_electrons_outside_4f_shells": {"+1": 0, "0": 1, "-1": 0}, "capture_of_a_carrier": {"charge_before": 0, "captures": "electron", "zero_phonon_line_eV": 4.8, "relaxation_energy_eV": 1.93, "mean_phonon_energy_meV": 28, "huang_rhys_factor": 69.7, "classical_barrier_to_nonradiative_capture_eV": 1.07, "emission_peak_if_radiative_eV": 2.87, "emission_width_at_300_K_eV": 0.78}}, "ground_state": {"method": "r²SCAN+rVV10", "program": "our DFT code", "energy_above_hull_meV_per_atom": 7, "magnetic_order_without_4f_moments": "none"}, "notes_on_the_results": {"notes": ["Aligned by the mean electrostatic potential, HSE06's valence-band top lies 0.55 eV below r²SCAN+rVV10's, and its conduction-band bottom 0.29 eV above r²SCAN+rVV10's, whose gap is 5.92 eV with the supercell's settings. The 4f electrons of Dy are held in the core, so any band edge, level or trapping that they would bring is left out. Unless it is said below, a deep level stays put while those edges move, so its depth changes by that edge's shift.", "The level (+1/0) isn't settled, since if the localised hole comes out too deep, it comes out too near the valence band. The crossing (+1/−1) doesn't depend on that, and lies 1.06 eV above the valence-band top. At the level (0/−1) the hole is localised on a pair of Cl that were 3.61 Å apart. Its energy is taken from the orbital that it empties, in the distorted cell with that orbital filled, since r²SCAN would spread it out, and moves with the valence-band top from r²SCAN to HSE06.", "At a charge of −1, it has 6 Cl at 2.49 to 2.55 Å, where Dy had 6 Cl at 2.61 to 2.64 Å. At a charge of +1, it has 5 Cl at 2.31 to 2.53 Å, where Dy had 6 Cl at 2.61 to 2.64 Å (of which 1 Cl is now 4.02 Å away), and lies 0.6 Å off the site, and one Cl atom has moved 3.0 Å off its site, and two Cl have formed a bond of 2.12 Å. At a charge of 0 the defect has the localised hole. It is shared by two Cl, which close from 3.61 to 2.72 Å and hold 50% and 48% of its orbital.", "The competing phases have Dy only as trivalent, so a real phase with another valence could raise the defect's least cost. These energies put the crystal 7 meV per atom above its competing phases of other formulas, which is within the functional's error, so it is taken as level with them, which narrows the chemical potentials' range or fixes them.", "At a charge of 0 the defect can capture an electron from the conduction-band bottom, which frees 4.80 eV. The atoms then move, by 7.0 amu^½ Å in mass-weighted distance, and give 1.93 eV to phonons, so the emission peaks at 2.87 eV. Of that relaxation, 0.45 eV is the correction for the cell's size, mostly for the ions' polarisation beyond it. The motion and its forces are only those within the cell. By the forces that set off that motion, the phonons' mean energy is 28 meV, and so the Huang–Rhys factor is 70. That makes the band 0.54 eV wide at half its height in the cold, and 0.78 eV at 300 K. The two states' parabolas cross 1.1 eV up, which is the classical barrier to capture without light. Any error in HSE06's gap passes into these energies. Stiff modes rule the phonons' mean energy, so the Huang–Rhys factor is a lower bound. The electron is taken from its band's edge, though by this method it first traps itself in this crystal, by 0.83 eV, which would lower the zero-phonon line by as much. In our tests in GaN, this method's emission peaks were 0.15 to 0.9 eV too low.", "At a charge of −1 at least one starting structure didn't settle, or rearranged the whole cell, and is left out.", "By this method a hole also traps itself in the perfect crystal, by 1.20 eV, so no more than the rest of its depth binds it to the defect.", "These numbers aren't settled, and are only for information. Counted from the valence-band top, the runs put the level (+1/0) at 0.16 eV.", "Cl₂ is taken as no richer than at 1000 K and 1 bar, and all else is at 0 K. With the Fermi level less than 3.57 eV below the conduction-band bottom its energy is below zero, so it would form until it had pushed the Fermi level back.", "The charge 0 may not be stable, since its hole moves with a band edge that may lie far beyond HSE06's. This Mg has no valence electron left to give once the defect's charge is −1, so at +1 the further holes are on the host's atoms. Only the nearest neighbours are listed, so longer bonds may be left out. HSE06 often makes so wide a gap too narrow, by a few tenths of an eV or, in the widest, by over 2 eV, so levels may lie further from one edge or both than is given, and one just inside the true gap may be missed. The edges' error also passes into the formation energies of charged states, and of those with a shallow or localised carrier."]}, "run_times": {"this_property": ["Our DFT code, r²SCAN single point (20 atoms, 24 k-points): 13 s on 4 vCPUs (Intel Xeon).", "Our DFT code, r²SCAN single point (20 atoms, 90 k-points): 13 s on 16 vCPUs (Intel Xeon).", "Our DFT code, r²SCAN single point with band energies, 2 runs (20 atoms, 24 k-points): 7 s (bands at 51 k-points) and 10 s (bands at 24 k-points) on 16 vCPUs.", "Our DFT code, r²SCAN single point with band energies (20 atoms, 40 k-points, bands at 4 k-points): 23 s on 4 vCPUs (Intel Xeon).", "Our DFT code, HSE06 single point with band energies (20 atoms, 12 k-points, bands at 3 k-points): 85 s on 16 vCPUs (Intel Xeon).", "Our DFT code, r²SCAN DFPT Γ-point phonons, permittivity and Born charges with their ground state (20 atoms, 24 k-points, 96-point k-mesh for the field's response in a reduced basis): 10 min on 16 vCPUs (Intel Xeon).", "pydefect, finite-size charge corrections, 20 runs: 2 to 3 s each on 4 vCPUs (AMD EPYC), summing to 54 s.", "Its runs, timed or not, include those on the perfect crystal, and any on an element, but not those behind its hull of competing phases."]}}